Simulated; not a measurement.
{"title": "Electromigration: the electrons' wind on Al as it jumps into a vacancy of Al", "method": "Plane-wave PAW DFT, at 570 eV with a Fermi–Dirac smearing of 0.1 eV and no spin–orbit coupling, in a cell of 64 sites at the cold lattice. r²SCAN relaxed this named jump's ends, from shaken starts, and its path, by a nudged elastic band of five images, and searched its start and top for lower electronic states. Other routes through the crystal weren't searched here. On a spline through that band, and with no further relaxation, 9 images (half of them by symmetry) gave self-consistent Hamiltonians on 5×5×5 k-points, which the program projected on s, p and d orbitals on 2×2×2. The highest energy is that of a parabola through the top three. The wind is from our own script, and not from that program. It sets each Hamiltonian into the infinite crystal, solves for the scattered waves at the Fermi level (broadened by 0.06 eV) to all orders, fills them as a current would with one relaxation time for all, and sums their work on the atom and its yielding neighbours. Between images it interpolates the Hamiltonians by a cubic, and takes more points of that wherever the force peaks. PBEsol, RPBE and LAK take the same path, scaled to each one's own volume of the crystal, and start from the same spin state. This is a jump in the bulk, whereas atoms in a thin line mostly move along its boundaries and faces. LAK's energies aren't given.", "our tests": "From cells of 64 sites to ones of 108 or 125, r²SCAN's K changed by 1 to 11% for the own atoms of Al, Cu and Mo, by 9 µΩ·cm (over half of a value near zero) for Rh's, and by 40% for Ni in NiAl. From about 100 sites to twice as many, it changed by 7% for that jump and by 4% for one of Al in CuAl2. Twice as many images changed it by 2% or less for Mn in Cu and Nb in Al3Nb, by 3 and 12 µΩ·cm (17% and nearly all, of values near zero) for Ir in IrAl and Rh in RhSi, and by 6 to 48% for Co in Cu, Rh, Ir, W and Co2Si, whose electronic state seems to switch on the way. A band of 11 images changed it by at most 5% in five crooked jumps, and twice the broadening raised Mo's by 11%. On unrelaxed jumps in PBEsol, a rough second route through the program's own linear response gave the force at the top within about 15% in Cu and Al and 35% in Mo. The single relaxation time is untested, and matters most where electrons and holes nearly cancel.", "lab check": "This method missed its lab check. Against 14 firmly measured effective charges times resistivities, nearly all in noble or simple metals, the main method had the wrong sign in 1 (sodium, whose cold cell distorted), and erred by a factor of 1.7 on average, with a wrong sign counted as tenfold. Against 14 less certain ones it had the wrong sign in 4, and the factor was 3.3. In transition metals its sign was wrong in 3 of 4. Most measurements include the direct force, and laboratories differ severalfold. We found none for Ru, Mo, Rh, Ir, W or a compound.", "host": {"formula": "Al", "structure": "fcc", "space group": "Fm-3m (225)", "a, b and c in r²SCAN, Å": [3.995, 3.995, 3.995]}, "jump": {"sites": "from the Al site to another", "length, Å": 2.83, "in units of a, b and c": [0.0, 0.5, 0.5]}, "result": {"about": "K is the current's work over the whole jump, divided by the jump's length, the charge e and the current density. It's negative where the atom is pushed along the electrons' flow, towards the anode, and K over the metal's resistivity is the wind's part of this jump's effective charge Z*. The field's direct force isn't in it. An element's measured Z* combines all the jumps that carry it through the crystal, and a solute's also has the flow of vacancies around it.", "the wind's coefficient K, in µΩ·cm, for a current along the jump": {"r²SCAN": -81, "PBEsol": -84, "RPBE": -90, "LAK": -80}, "K with the Fermi level 0.05 eV lower and higher, in r²SCAN": [-79, -83], "direction": "As calculated, with the current along the jump, the wind pushes it along the electrons' flow in each method, and their range is 12% of their mean.", "the size of its mean force at 10 MA/cm², in r²SCAN, eV/µm": 0.081, "the highest energy over the start, with no current, eV": {"r²SCAN": 0.75, "PBEsol": 0.6, "RPBE": 0.58}, "rates": {"about": "The common logarithm of (kT/h) exp(−E/kT), per second, for this jump once the vacancy is there, with the highest energy as E. The prefactor is assumed, so it may be a power of ten or two off. In our tests, larger cells changed such barriers by up to 7%, or by up to about 2.5 powers of ten at 105 °C.", "105 °C": {"r²SCAN": 2.9, "PBEsol": 4.9, "RPBE": 5.2}, "400 °C": {"r²SCAN": 7.5, "PBEsol": 8.7, "RPBE": 8.8}}}, "along the path, in r²SCAN": {"the atom's progress along the jump at each image, Å": [0.04, 0.34, 0.68, 1.04, 1.41, 1.78, 2.15, 2.49, 2.78], "energy at each image, eV": [0.0, 0.11, 0.38, 0.65, 0.75, 0.65, 0.38, 0.11, 0.0], "K in each stretch between images, µΩ·cm": [-44, -67, -95, -117, -117, -95, -67, -44], "its nearest atoms in r²SCAN, Å": {"at the start": ["3 Al at 2.78", "1 Al at 2.79", "2 Al at 2.82", "3 Al at 2.84", "1 Al at 2.85", "1 Al at 2.87"], "at the top": ["4 Al at 2.59", "4 Al at 3.06"]}, "the whole defect's resistivity, µΩ·cm per at.%": {"by our script, with Ziman's formula, along the jump": {"at the start": 1.58, "at the middle image": 2.31}, "at the start, as a mean over directions": {"by that formula": 1.58, "by the program's own solver, in r²SCAN": 1.51}}}, "series": ["The electrons' wind on the host atoms in conductors for wiring", "The electrons' wind on atoms that jump 2.83 Å into a vacancy of Al"], "structures, in r²SCAN": {"crystal": {"primitive vectors, Å": [[0.0, 1.9977, 1.9977], [1.9977, 0.0, 1.9977], [1.9977, 1.9977, 0.0]], "atoms, Å": ["Al 0 0 0"], "supercell, in primitive vectors": [[4, 0, 0], [0, 4, 0], [0, 0, 4]]}, "the jump's two sites, Å": [[0.0, 0.0, 0.0], [0.0, 1.9977, 1.9977]], "the atom and its nearest at the start, from its first site": ["Al 0.002 0.029 0.029", "Al 1.966 1.996 0.029", "Al 1.968 0.029 1.996", "Al -1.97 1.995 0.028", "Al -1.972 0.025 1.998", "Al 0 -1.991 1.998", "Al 0.001 1.997 -1.994", "Al -1.998 -0.001 -1.994", "Al 1.997 0.002 -1.997", "Al 1.998 -1.997 -0.001", "Al -2 -1.993 0.002", "Al 0 -1.998 -1.998", "Al 0 0.028 3.968", "Al 0 3.968 0.028", "Al -3.994 0 0.003", "Al 3.997 0 0", "Al 0 0.001 -3.995", "Al 0 -3.996 0"], "the atom and its nearest at the top, from its first site": ["Al 0 0.999 0.999", "Al 2.146 2.025 -0.029", "Al -2.146 -0.027 2.027", "Al 2.147 -0.027 2.026", "Al -2.147 2.025 -0.028", "Al -0.001 -1.907 1.95", "Al 0.001 3.905 0.047", "Al -0.001 1.952 -1.909", "Al 0.001 0.046 3.907", "Al -1.978 1.999 3.953", "Al 1.978 -0.001 -1.956", "Al -1.978 3.954 2.002", "Al 1.978 -1.957 -0.005", "Al -1.982 -0.003 -1.955", "Al 1.982 2.001 3.953", "Al -1.983 -1.957 -0.001", "Al 1.983 3.955 1.999", "Al 0 3.972 3.97", "Al 0 -1.974 -1.972"]}, "run_times": ["r²SCAN relaxation of the perfect crystal (1 atoms): 3 s on 8 vCPUs (AMD EPYC).", "r²SCAN relaxations and nudged elastic band in the DFT code (63 atoms): 373 s on 16 vCPUs (AMD EPYC).", "r²SCAN single points along a jump, with their models in local orbitals, in the DFT code (63 atoms): 374 s on 16 vCPUs (AMD EPYC).", "PBEsol stresses of the perfect crystal, for its volume, in the DFT code (1 atoms): 5 s on 8 vCPUs (AMD EPYC).", "PBEsol single points along a jump, with their models in local orbitals, in the DFT code (63 atoms): 394 s on 16 vCPUs (Intel Xeon 6975P-C).", "RPBE stresses of the perfect crystal, for its volume, in the DFT code (1 atoms): 6 s on 8 vCPUs (AMD EPYC).", "RPBE single points along a jump, with their models in local orbitals, in the DFT code (63 atoms): 400 s on 16 vCPUs (Intel Xeon 6975P-C).", "LAK stresses of the perfect crystal, for its volume, in the DFT code (1 atoms): 6 s on 8 vCPUs (AMD EPYC).", "LAK single points along a jump, with their models in local orbitals, in the DFT code (63 atoms): 466 s on 16 vCPUs (Intel Xeon 6975P-C).", "r²SCAN residual resistivity in the DFT code (63 atoms): 41 s on 16 vCPUs (AMD EPYC)."]}